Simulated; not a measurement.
{"formula": "Mn6NiPt", "space_group": "P4/mmm", "property": "relaxed structure and formation energy", "method": {"name": "r²SCAN", "program": "dft", "known_error": "On magnetic metals in our tests, it missed measured formation enthalpies by 0.08 eV per atom and volumes by 2% on average. Its competing phases and elements may have used any of our builds. Put on one zero, their energies agreed within 0.13 meV per atom in nine of ten, but about one magnetic run in fifty ended in another state."}, "notes": ["A learned potential took the relaxation's first steps, and DFT finished it. No distortion of lower symmetry was looked for, except any that an order of spins or orbitals brings, so the crystal may be unstable against one.", "The values with spin–orbit coupling rest on a further run, with no atom moved and the spins started along c. All the others leave it out.", "The hull is built from a list of measured and predicted phases of these elements, in the same method. Most of those were relaxed by a learned potential and then loosely by DFT, which in a few left the potential's cell as it was.", "In our tests the cohesive energies of 22 transition metals missed by 0.4 eV per atom on average, and a compound carries its elements' errors in proportion.", "The states at the Fermi level are averaged over about 0.1 eV.", "A label such as Mn1 counts that element's sites, in the structure's order.", "The formation energy is relative to antiferromagnetic δ-Mn (lower in r²SCAN than its usual form), ferromagnetic fcc Ni and fcc Pt.", "Our list of phases has no other structure of this formula, so none was compared.", "r²SCAN can give a metal moments that are too large, or that the real one lacks, and can choose the wrong order.", "r²SCAN's large moments on Mn made several metals' volumes over 5% too large in our tests."], "caution": "Some of these results are doubtful; see the notes after them.", "values": {"formation_energy_eV_per_atom": -0.296, "energy_above_hull_meV_per_atom": 17, "cohesive_energy_eV_per_atom": 4.01, "band_gap_eV": 0.0, "states_at_fermi_level_per_eV_per_atom": 0.42, "unenhanced_sommerfeld_coefficient_mJ_per_K2_per_mol_of_atoms": 0.98, "density_g_per_cm3": 8.79, "volume_Å3_per_atom": 13.78, "magnetic_order": "ferrimagnetic", "kind_of_order_is_decided_in_this_method": true, "net_moment_μB_per_formula_unit": 7.91, "formation_energy_with_spin_orbit_eV_per_atom": -0.293, "band_gap_with_spin_orbit_eV": 0.0, "states_at_fermi_level_with_spin_orbit_per_eV_per_atom": 0.42, "dimensions_of_bonding": 3, "is_polar": false, "nearest_neighbours_Å": {"Mn–Mn": 2.65, "Mn–Ni": 2.65, "Mn–Pt": 2.65}, "neighbours": {"Mn1": "4 Ni at 2.65 Å and 8 Mn at 2.67 Å [cuboctahedron]", "Mn2": "4 Pt at 2.65 Å and 8 Mn at 2.75 Å [cuboctahedron]", "Mn3": "8 Mn (4 at 2.65, 2 at 2.67 and 2 at 2.75 Å), 2 Ni at 2.67 Å and 2 Pt at 2.75 Å [cuboctahedron]", "Ni": "12 Mn (4 at 2.65 and 8 at 2.67 Å) [cuboctahedron]", "Pt": "12 Mn (4 at 2.65 and 8 at 2.75 Å) [cuboctahedron]"}, "shortest_distances_of_other_pairs_Å": {"Ni–Ni": 3.75, "Pt–Pt": 3.75, "Ni–Pt": 3.91}, "lowest_mixture_of_other_formulas": [{"formula": "Mn3Pt", "space_group": "I4/mmm", "share_of_atoms": 0.5, "formation_energy_eV_per_atom": -0.479, "structure_is_by_analogy": true}, {"formula": "Mn3Ni2", "space_group": "P4/mmm", "share_of_atoms": 0.312, "formation_energy_eV_per_atom": -0.235, "structure_is_by_analogy": true}, {"formula": "Mn", "share_of_atoms": 0.188}], "energy_above_that_mixture_meV_per_atom": 17}, "structure": {"cell": {"a": 3.754, "c": 7.824}, "sites": [["Mn", "1a", 0, 0, 0], ["Mn", "1b", 0, 0, 0.5], ["Mn", "4i", 0, 0.5, 0.243], ["Ni", "1c", 0.5, 0.5, 0], ["Pt", "1d", 0.5, 0.5, 0.5]], "relaxed_in": "r²SCAN", "before_relaxation": {"source": "a calculated one from the Alexandria database", "space_group": "P4/mmm", "cell": {"a": 3.671, "c": 7.321}, "sites": [["Mn", "1a", 0, 0, 0], ["Mn", "1b", 0, 0, 0.5], ["Mn", "4i", 0, 0.5, 0.2398], ["Ni", "1c", 0.5, 0.5, 0], ["Pt", "1d", 0.5, 0.5, 0.5]]}}, "notes_on_the_results": {"notes": ["A non-collinear magnetic order, of which none was calculated, is likely to be lower."]}, "run_times": {"relaxation_and_ground_state": ["The learned potential PET-OMat, first guess at the structure, which DFT may not use (8 atoms): 8 s on 4 vCPUs (AMD EPYC).", "r²SCAN single point, 21 runs (8 atoms, spin-polarised): from 10 s (100 k-points) to 46 s (784 k-points) on 4 vCPUs (AMD EPYC), summing to 8.9 min.", "r²SCAN single point, 10 runs (16 atoms, spin-polarised): from 16 s (196 k-points, light settings) to 30 s (392 k-points) on 16 vCPUs (AMD EPYC), summing to 3.9 min.", "r²SCAN relaxation, 7 runs (spin-polarised): from 8 s (8 atoms, 384 k-points, 2 steps) to 69 s (16 atoms, 196 k-points, 7 steps) on 16 vCPUs (AMD EPYC), summing to 3.9 min.", "r²SCAN single point with band energies (8 atoms, 784 k-points, bands at 205 k-points, spin-polarised): 25 s on 16 vCPUs (AMD EPYC).", "r²SCAN single point with density of states (8 atoms, 216 k-points, 1,728-point k-mesh for the density of states, spin-polarised): 13 s on 16 vCPUs (AMD EPYC).", "r²SCAN+SOC single point with density of states (8 atoms, 216 k-points, 1,728-point k-mesh for the density of states): 31 s on 16 vCPUs (AMD EPYC).", "Together these used 3.0 vCPU-hours."]}}